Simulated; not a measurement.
{"fragment": "SiH3OC(CH3)(CHC(CH3)(O))", "formula": "SiC5H10O2", "face": "PtSi(011)", "about": "Part of a network of reactions for the thermal atomic layer deposition of PtSi on itself. The slab was cut from the crystal at rev-vdW-DF2's lattice (a = 5.657, b = 3.626, c = 5.967 Å), and is 8.2 Å thick, with its lowest 50% of atoms held and Si outermost. In rev-vdW-DF2 it had the lowest surface energy of 37 endings of 9 low-index faces that aren't polar, each in its smallest cell, at chemical potentials midway between those of the film's equilibria with its two neighbouring solids. In rev-vdW-DF2's tests of this slab with Cl, CO and an adatom, a finer k-mesh than the energies' moved an energy of adsorption by up to 0.02 eV (1.4%), and more held layers by 0.11 eV (9.7%), where the percentages are of those energies' mean size.", "method": "Plane-wave PAW DFT. rev-vdW-DF2 made the structures and vibrations, from starts that learned potentials proposed, and r²SCAN+rVV10, optB88-vdW and RPBE are single points on those structures. optB88-vdW is close kin to rev-vdW-DF2, so their agreement shows little, and RPBE has no dispersion, so it binds large fragments too weakly. A star marks what is adsorbed. Each fragment is alone in its cell on a clean face, where a film that grows is crowded and rough. Energies are electronic, with no zero-point energy unless they say so. The slab is Pt48Si48, with its lowest 48 atoms held, in a cell of 1.58 nm² by 25 Å, with a dipole correction. Its k-mesh is 2×2 shifted for structures and 2×2 shifted for energies, which are extrapolated from a Gaussian smearing of 0.2 eV. Each energy had a search for lower electronic states. rev-vdW-DF2's also tested for a magnet, and the other methods have spin only where it found one. Free molecules and solids were relaxed in rev-vdW-DF2 too, in cells and meshes of their own, and each method has one cutoff for them and the slab. Atoms count as bonded within 1.22 times the sum of their covalent radii plus 0.1 Å, and hollows of different stacking aren't told apart. Wavenumbers are with the slab held still, so by the reduced mass the stretch of a bond to one of its atoms is too low, by up to about half where that atom is much the lighter.", "search": "The learned potential PET-MAD relaxed 112 starts, which were made by bringing the free molecule down onto the face, so a form that lies behind a barrier isn't among them. It then tried 96 changes to the lowest. Another learned potential relaxed 144 more starts. DFT relaxed 5 of the proposed structures.", "known_errors": ["Against 9 binding energies of H, O and small molecules on Ru, Rh and Ir, derived from measurements, the mean absolute error was 0.33 eV (29% of the mean size) in rev-vdW-DF2, 0.49 (43%) in r²SCAN+rVV10, 0.33 (29%) in optB88-vdW and 0.29 (25%) in RPBE. In rev-vdW-DF2, all of them were too strong. RPBE's error is mostly that of NH₃ and two alkanes, which it binds too weakly or not at all. In rev-vdW-DF2, 7 differences between them of over 0.2 eV (0.61 on average) were 25% off, and 100% had the right sign. So rev-vdW-DF2 missed our pass mark (0.2 eV and 25%, with differences under 50% off and 85% right in sign). Trends between faces are barely tested. No measured case had a halogen, a precursor or a large ligand, or was on Mo or a compound.", "A random 75 early fragments were searched again, about three times as hard and from another seed. In rev-vdW-DF2 that found a state over 0.1 eV lower (3% of a mean formation energy) in 6 of them, by at most 0.8 eV. The larger ones among them had had about 50 to 65 starts on PET-MAD, where later ones have 112."], "adsorption_energy_eV": {"reaction": "SiH3OC(CH3)(CHC(CH3)(O))(g) → SiH3OC(CH3)(CHC(CH3)(O))*", "rev-vdW-DF2": -2.52, "r²SCAN+rVV10": -2.94, "optB88-vdW": -2.64, "RPBE": -1.07, "range": "1.87 eV, 82% of their mean size (0.42 eV without RPBE)", "signs": "agree"}, "formation_energy_eV": {"reaction": "5 CH4(g) + 2 H2O(g) + SiH4(g) → SiH3OC(CH3)(CHC(CH3)(O))* + 9 H2(g)", "rev-vdW-DF2": 2.63, "r²SCAN+rVV10": 2.89, "optB88-vdW": 2.36, "RPBE": 5.14, "range": "2.78 eV, 85% of their mean size (0.53 eV without RPBE)", "signs": "agree"}, "desorption": {"about": "Whole, by detailed balance with an ideal gas, assuming that every collision sticks with no barrier, on 15 sites a nm². It may react sooner. The adsorbate's atoms vibrate harmonically on a rigid slab, with imaginary modes and those under 50 cm⁻¹ raised to that, which understates the entropy of what is loosely bound.", "°C": [200, 300, 400], "rev-vdW-DF2_zero_point_change_on_adsorbing_eV": 0.0, "free_energy_of_adsorption_at_10_Pa_eV": {"rev-vdW-DF2": [-1.04, -0.74, -0.44], "r²SCAN+rVV10": [-1.47, -1.17, -0.87], "optB88-vdW": [-1.16, -0.86, -0.56], "RPBE": [0.4, 0.7, 1.0]}, "log10_rate_constant_per_s": {"rev-vdW-DF2": [-7.3, -2.7, 0.5], "r²SCAN+rVV10": [-11.8, -6.4, -2.7], "optB88-vdW": [-8.5, -3.8, -0.4], "RPBE": [8.1, 10.0, 11.3], "range": [19.9, 16.4, 14.0], "range_without_RPBE": [4.5, 3.7, 3.2]}}, "in_rev-vdW-DF2": {"bonded": "O to 1 Si; C to 1 Si", "bonds_to_the_slab_Å": {"O6–Si(s)": [1.67], "C9–Si(s)": [1.98]}, "own_bonds_Å": {"C1–C5": 1.49, "C5–O6": 1.39, "C5–C7": 1.35, "C7–C9": 1.51, "C9–C10": 1.53, "C9–O14": 1.44, "O14–Si15": 1.66, "Si15–H16": 1.5, "Si15–H17": 1.49, "Si15–H18": 1.49}, "bader_charge_e": -1.31, "bader_charges_e": {"C1": 0.04, "C5": 0.47, "O6": -1.36, "C7": -0.04, "C9": -0.06, "C10": 0.01, "O14": -1.34, "Si15": 2.79}, "work_function_eV": {"clean": 5.07, "with_it": 4.76}, "largest_move_of_a_slab_atom_Å": 0.1, "wavenumbers_cm-1": "47 60 70 85 126 136 158 182 191 224 229 251 281 294 338 418 503 512 579 630 670 704 738 799 850 902 918 924 930 972 1010 1019 1052 1063 1147 1163 1284 1353 1361 1411 1420 1426 1429 1604 2117 2145 2187 2917 2927 2974 2992 3033 3039 3081", "poses_and_their_eV_above_it_on_the_structures_mesh": [["O to 1 Si; C to 1 Si", 0.0], ["O to 1 Si; C to 1 Si", 0.19], ["O to 1 Si; C to 1 Si; H to 1 Si", 0.2]], "structure_Å": "C1 0.00 0.00 2.61; H2 0.30 0.76 3.35; H3 0.71 0.06 1.77; H4 0.07 -1.00 3.06; C5 -1.38 0.29 2.13; O6 -1.50 1.55 1.58; C7 -2.41 -0.58 2.25; H8 -2.16 -1.56 2.67; C9 -3.88 -0.46 1.92; C10 -4.52 0.85 2.37; H11 -5.57 0.90 2.07; H12 -4.45 0.92 3.47; H13 -4.00 1.71 1.93; O14 -4.51 -1.61 2.52; Si15 -6.12 -1.78 2.91; H16 -7.00 -1.36 1.78; H17 -6.28 -3.24 3.17; H18 -6.47 -0.99 4.13; Si(s) -1.53 1.81 -0.07; Si(s) -3.93 -0.71 -0.04"}, "run_times": ["a search for a fragment's poses with the learned potential PET-MAD (114 atoms): 1,141 s on 16 vCPUs (Intel Xeon).", "relaxations with a learned potential, and not DFT (114 atoms): 32 s on one shared H100.", "rev-vdW-DF2 relaxation of a slab, 6 runs (96 to 114 atoms): 43 to 1,324 s each on 16 vCPUs (AMD EPYC, Intel Xeon).", "rev-vdW-DF2 single point on a slab, with a search for lower electronic states, 3 runs (96 to 114 atoms): 25 to 388 s each on 16 vCPUs (AMD EPYC).", "r²SCAN+rVV10 single point on a slab, with a search for lower electronic states, 2 runs (96 to 114 atoms): 137 to 274 s each on 16 vCPUs (AMD EPYC, Intel Xeon).", "optB88-vdW single point on a slab, with a search for lower electronic states, 2 runs (96 to 114 atoms): 42 to 53 s each on 16 vCPUs (AMD EPYC).", "RPBE single point on a slab, with a search for lower electronic states, 2 runs (96 to 114 atoms): 25 to 49 s each on 16 vCPUs (AMD EPYC, Intel Xeon).", "rev-vdW-DF2 force constants of an adsorbate by finite differences in the DFT code, 3 runs (114 atoms): 793 to 973 s each on 16 vCPUs (AMD EPYC)."]}